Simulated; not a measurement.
{"formula": "DyAg2In", "space_group": "Fm-3m", "property": "orbital make-up of the electronic states", "method": {"name": "r²SCAN, with Löwdin's projections of the states", "program": "our DFT code", "known_error": "In our tests on 61 crystals, our DFT code and VASP agreed within 0.05 eV on a centre and 1 point on a share nine times in ten, but another choice of orbitals often changes a share by 10 to 60% of itself, and typically moves a centre by 0.1 eV, or by 0.3 for an early metal's d and 0.7 for a metal's p."}, "notes": ["Our DFT code projects the states on free atoms' orbitals, made orthogonal by Löwdin's method, and our own script averages over energy, so counts and shares are approximate.", "A shell's centre is the mean energy of the middle 80% of its filled states, over all its element's atoms, and its marks are the means around their 10% and 90% points. Its count includes its share of the bonds, so a formally empty shell has one too.", "Energies are from the Fermi level, and states are counted down to −12 eV, or −17 for Dy 5d, In 5s and In 5p. A shell may have gaps between its marks, so its centre is a mean and needn't be a level. Weight in a distant band can pull a mark far out, and the centre too.", "Densities of states are of both spins, and are converged to about 5%, except beside narrow peaks and in dips. Those at the Fermi level are averaged over about 0.1 eV, so beside a steep edge they take in its tail.", "The rest of the states lies in shells that aren't named, such as most elements' outer s, or in no orbital, as between the atoms. Most metals' empty p shells aren't projected on, so their neighbours' counts and shares take in part of that weight.", "The d shell of Dy is wide enough to take in part of the neighbours' states, so its weight in the filled states and at the Fermi level can be too high.", "These states are calculated without spin–orbit coupling, which would split In 5p.", "The remaining notes are on the crystal's structure and ground state.", "Dy is calculated as trivalent, with its 4f electrons held in the core, so their moment and levels are left out. Its PAW file is pslibrary's, regenerated with an added f projector that was set by agreement with VASP."], "structure": {"cell": {"a": 6.93}, "sites": [["Dy", "4a", 0, 0, 0], ["Ag", "8c", 0.25, 0.25, 0.25], ["In", "4b", 0.5, 0.5, 0.5]], "relaxed_in": "r²SCAN", "starting_structure": "a measured one from the Crystallography Open Database"}, "values": {"filled_shells": {"Dy 5d": {"electrons_per_atom": 2.4, "centre_eV": -2.37, "lower_mark_eV": -6.1, "upper_mark_eV": -0.3}, "Ag 4d": {"electrons_per_atom": 9.7, "centre_eV": -5.24, "lower_mark_eV": -5.8, "upper_mark_eV": -4.5}, "In 5s": {"electrons_per_atom": 1.2, "centre_eV": -6.01, "lower_mark_eV": -7.6, "upper_mark_eV": -2.2}, "In 5p": {"electrons_per_atom": 2.7, "centre_eV": -2.47, "lower_mark_eV": -5.7, "upper_mark_eV": -0.5}}, "states_at_the_fermi_level_per_eV_per_atom": 0.33, "mean_states_per_eV_per_atom_in_ranges_from_the_fermi_level": {"−1.5 to 0 eV": 0.46, "−0.3 to 0 eV": 0.36, "0 to 0.3 eV": 0.27, "0 to 1.5 eV": 0.27}, "shares_at_the_fermi_level_percent": {"Dy 5d": 54, "In 5p": 25, "Ag 4d": 7, "In 5s": 1, "the rest": 12}, "states_at_the_fermi_level_per_eV_per_atom_of_its_element": {"Dy 5d": 0.72, "Ag 4d": 0.045, "In 5s": 0.019, "In 5p": 0.33}}, "ground_state": {"method": "r²SCAN", "program": "our DFT code", "energy_above_hull_meV_per_atom": 0, "magnetic_order_without_4f_moments": "none"}, "notes_on_the_results": {"notes": ["Within 1.5 eV of the Fermi level the density of states, per eV and atom and averaged over about 0.1 eV, is highest (0.58) at −0.50 eV. It stays above half of that from −2.98 to +0.13 eV, which reaches beyond those 1.5 eV. Within 1.5 eV of the Fermi level it is lowest (0.20) at +0.60 eV."]}, "run_times": {"this_property": ["Our DFT code, r²SCAN single point with density of states (4 atoms, 9×9×9 k-mesh, 16×16×16 k-mesh for the density of states): 12 s on 4 vCPUs (AMD EPYC)."]}}